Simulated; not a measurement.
{"what": "the N 1s and Si 2p XPS lines at a defect", "defect": "a dangling bond on N, backed by two Si", "place": "4.6 Å into the amorphous Si₂N₂O from interface 1, Si(001) under Si₂N₂O", "stack": "Si₂N₂O on Si(001)", "model": "The clean cell has 244 atoms and is 11.5 × 11.5 Å in the plane. It repeats 18 Å of Si and 10 Å of amorphous Si₂N₂O, with no vacuum. In the plane the Si has r²SCAN's lattice constant (a = 5.444 Å). The film is one small, fully bonded network of about 2.9 g/cm³, which stands in for the glass. The channel's atoms with one, two and three bonds to O or N number 2, 6 and 1 at interface 1, and 2, 6 and 1 at interface 2. The cell is one of 48 networks that were annealed by switching bonds under a model of springs, with eight H atoms on chosen sorts of site. The learned potential PET-MAD relaxed the lowest, and r²SCAN chose among eight for a low energy, a clean gap, a small field in the channel and a usual density. The first choice broke bonds as it aged, and this is a later one. The cell was aged until 47 anneals and pushes with PET-MAD proposed nothing that r²SCAN put 0.01 eV lower. r²SCAN then relaxed its atoms and its period. A real interface has many local structures, and this is only one.", "method": "XPS binding energies by ΔSCF in VASP 6.6.1, with plane waves to 420 eV and PAW potentials, in the screened hybrid HSE06, the meta-GGA r²SCAN and the GGA PBEsol, each self-consistent. A binding energy is the total energy with one core electron taken from one atom, less the ground state's, with the atoms held. The valence electrons relax about the hole. The hole is spherical and has no spin, and the other core electrons are frozen, so there are no multiplets, spin–orbit splittings, satellites or widths. The structures were relaxed beforehand in our DFT code's HSE06. The runs have the one k-point (¼, ¼, ¼). The electron leaves the cell, and the hole's periodic images are removed by this study's own solution of Komsa and Pasquarello's model, with the layers' calculated optical permittivities. That leaves a lone hole at its nearest interface, with the thick layer on each side going on for ever, and with any layer of under 8.5 Å between them as it is. No layer has free carriers. The defect has the lowest form that a search found near its site, from starts that were built by rule or proposed by learned potentials. It's named as it was built, and its bonds show what it became. Only a few of the added and near atoms have a hole. Most near ones were picked for a bond to an added atom or for the largest change of their potential in our DFT code, so they aren't typical. Each charge has the spin that a search for lower electronic states found in our DFT code, and keeps it with the hole. Of the charges that stayed at the defect, those given are up to three that HSE06 has lowest as the Fermi level crosses the gap of Si, with the one at its top, and the neutral one of a bare O vacancy. None under −4 was tried, and those over +4 only for some impurities and added protons. The defect's own images are removed by that model too, with static permittivities, and its cell is lined up with the clean stack at the far atoms. The PAW files are H, N, O and Si_GW. VASP's warning from BRMIX comes once, as a charged cell's run starts from neutral atoms' densities, and is harmless there. Where mixing didn't settle, a run went on by direct minimisation, and any error from FEXCP is that first try's.", "known_errors": "Against measurements, this study's HSE06 values (r²SCAN's at metals) were off on average by 0.32 eV (28.4%) in 55 shifts of atoms at interfaces or defects (with the right sign in 50 of the 51 of 0.3 eV or more), 0.33 eV (12.1%) in 16 shifts between layers (with the right sign in 16 of the 16 of 0.3 eV or more) and 0.42 eV (42% of a typical shift of 1 eV) in 38 lines counted from another element's or from a metal's Fermi level. Our marks are 25% with nine right signs in ten for each of the first two groups, and 0.5 eV for the third. By those, the first misses. Without GeO₂'s values, whose miss led us to change Ge's PAW file, the first group was 0.29 eV (26.6%) off, and the first misses. 49 more measured values have no calculated one. A measured peak's assignment to a bonding is itself often inferred, and some were measured on another shell, as Ga's and Ge's 3d. Of the shifts in the first two groups, Si's 36 were 0.20 eV (10.8%) off. As a test of the frozen core, HSE06's shifts between gas molecules were set against all-electron ΔSCF in PySCF: N 1s was, on average over 5 shifts, 0.07 eV (2%) off; Si 2p was, on average over 5 shifts, 0.26 eV (12%) too large. In r²SCAN, a cell of twice the area moved six shifts in three clean stacks by up to 0.04 eV (4% of a shift of 1 eV), and a 4 × 4 mesh of k-points by up to 0.01. A shift between two layers includes this model's interface dipole. Its error can only be judged from the band offsets, which have the functional's own error too. Over this study's defects the size checks average 0.02, 0.03 and 0.07 eV at charges 0, ±1 and ±2 (about 9, 3 and 6% of the initial-state changes), though far-reaching forms have none. At ±3 and ±4, where few have one, the correction for the defect's images averages 0.4 eV (25%). No higher charge has one, so those are the least sure. ", "conventions": "A shift is positive where the binding energy is higher, and counts from a layer's mean line in the clean stack: N 1s from that of the amorphous Si₂N₂O and Si 2p from that of the Si. A mean line is that of the layer's regular inner atoms, with their mean initial state and the mean screening of up to three of them. A shift's initial-state part is that of the core's Kohn–Sham level in the ground state, and its final-state part is the rest, which comes from how the hole is screened. Each binding energy is calculated as a difference from the same line in a gas, and put on an absolute scale by the measured N 1s at 405.56 eV in NH₃ (as given in Huang, J. Chem. Theory Comput., 20, 7990, 2024) and Si 2p at 107.3 eV in SiH₄ (as given in Ozaki, arXiv:1607.05544, 2016). A shift uses no measured value. The valence edge of Si is its bulk's, at the layer's middle in the clean stack, in each functional's own bands, and a crystal's includes spin–orbit coupling. Its distance from this cell's last filled level is our DFT code's, with r²SCAN's for PBEsol. A measurement from the Fermi level is higher by that level's height over the edge. An IAO charge is an atom's charge in our DFT code's intrinsic atomic orbitals, in HSE06, without the hole. Atoms keep their numbers in the clean stack. A depth counts from the plane that divides two layers, which an interface's own atoms can lie on either side of. Both interfaces are Si(001) under Si₂N₂O. Added atoms follow the last. A change is an atom's binding energy with the defect, less its own in the clean stack. Places in Å count from the defect's centre, with z across the layers. A size check is what a cell of twice the area, relaxed again, would add to a line's initial-state part, going by the potential at that atom in our DFT code's HSE06. The values don't include it.", "mean_lines_of_the_clean_stack": [{"line": "Si 2p", "layer": "Si", "inner_atoms": 81, "of_which_a_hole_counts_in_the_mean": 1, "shift_eV": "the zero", "Si 2p binding energy from the valence edge of Si, eV": {"HSE06": 99.16, "r²SCAN": 99.3, "PBEsol": 99.62}, "standard_deviation_of_their_initial_state_shifts_in_PBEsol_eV": 0.12, "slope_of_the_layer's_initial_state_shifts_along_z_in_PBEsol_eV_per_nm": -0.03, "part of the line that is screening by the other layers, in the continuum model, eV": 0.02}, {"line": "Si 2p", "layer": "amorphous Si₂N₂O", "inner_atoms": 18, "of_which_a_hole_counts_in_the_mean": 3, "shift_eV": {"HSE06": 2.82, "r²SCAN": 2.94, "PBEsol": 2.61}, "Si 2p binding energy from the valence edge of Si, eV": {"HSE06": 101.98, "r²SCAN": 102.24, "PBEsol": 102.23}, "standard_deviation_of_their_initial_state_shifts_in_PBEsol_eV": 0.3, "slope_of_the_layer's_initial_state_shifts_along_z_in_PBEsol_eV_per_nm": 0.22, "part of the line that is screening by the other layers, in the continuum model, eV": -0.16}, {"line": "N 1s", "layer": "amorphous Si₂N₂O", "inner_atoms": 17, "of_which_a_hole_counts_in_the_mean": 3, "shift_eV": "the zero", "N 1s binding energy from the valence edge of Si, eV": {"HSE06": 397.24, "r²SCAN": 397.48, "PBEsol": 397.77}, "standard_deviation_of_their_initial_state_shifts_in_PBEsol_eV": 0.35, "slope_of_the_layer's_initial_state_shifts_along_z_in_PBEsol_eV_per_nm": 0.22, "part of the line that is screening by the other layers, in the continuum model, eV": -0.17}], "the_same_atoms_in_the_clean_stack": [{"atom": "N169", "place": "4.6 Å into the amorphous Si₂N₂O from interface 1", "bonds_angstrom": {"H170": 1.019, "Si183": 1.743, "Si206": 1.745}, "bond_angles_degrees": [104, 107, 148], "iao_charge": -1.03, "N 1s shift, eV": {"HSE06": 0.6, "r²SCAN": 0.62, "PBEsol": 0.56}, "parts_of_PBEsol's_shift_eV": {"initial_state": 0.26, "final_state": 0.3}}, {"atom": "Si206", "place": "3.9 Å into the amorphous Si₂N₂O from interface 1", "bonds_angstrom": {"O231": 1.647, "N169": 1.745, "N121": 1.772, "N125": 1.805}, "iao_charge": 1.58, "Si 2p shift, eV": {"HSE06": 3.49, "r²SCAN": 3.59, "PBEsol": 3.24}, "parts_of_PBEsol's_shift_eV": {"initial_state": 1.72, "final_state": 1.52}}], "with_the_defect": [{"charge": "−1", "net_spin_moment_mu_B": 0, "Fermi levels at which our DFT code's HSE06 has it lowest of the charges that stayed at the defect, in eV over the valence edge of Si where that layer comes nearest, in a gap of 1.13 eV": [0.0, 1.13], "place": "4.5 Å into the amorphous Si₂N₂O from interface 1", "atoms_with_a_hole": [{"atom": "N169", "which": "0.0 Å from the defect's centre", "place": "4.5 Å into the amorphous Si₂N₂O from interface 1", "bonds_angstrom": {"Si206": 1.631, "Si183": 1.639}, "bond_angles_degrees": [153], "iao_charge": -1.2, "N 1s shift, eV": {"HSE06": -2.71, "r²SCAN": -2.65, "PBEsol": -2.5}, "parts_of_PBEsol's_shift_eV": {"initial_state": -2.26, "final_state": -0.24}, "change_eV": {"HSE06": -3.31, "r²SCAN": -3.27, "PBEsol": -3.05}, "parts_of_PBEsol's_change_eV": {"initial_state": -2.52, "final_state": -0.53}, "size_check_eV": 0.01}, {"atom": "Si206", "which": "1.6 Å from the defect's centre", "place": "4.0 Å into the amorphous Si₂N₂O from interface 1", "bonds_angstrom": {"N169": 1.631, "O231": 1.689, "N121": 1.804, "N125": 1.846}, "iao_charge": 1.52, "Si 2p shift, eV": {"HSE06": 1.94, "r²SCAN": 2.06, "PBEsol": 1.8}, "parts_of_PBEsol's_shift_eV": {"initial_state": 0.35, "final_state": 1.45}, "change_eV": {"HSE06": -1.55, "r²SCAN": -1.53, "PBEsol": -1.44}, "parts_of_PBEsol's_change_eV": {"initial_state": -1.37, "final_state": -0.07}, "size_check_eV": 0.01}], "near_atoms_angstrom": {"N169": [0.0, 0.0, 0.0], "Si206": [-1.21, -0.96, -0.54], "Si183": [1.41, 0.81, -0.17], "N131": [2.08, 0.44, -1.75], "N121": [-2.45, 0.14, -1.26], "O230": [0.77, -2.41, 1.21], "N125": [-1.8, -2.09, 0.79], "O231": [-0.95, -2.0, -1.84], "N150": [2.54, 0.69, 1.26], "Si188": [-1.64, 1.54, -1.91], "N133": [1.51, 2.52, -0.31], "O221": [-0.37, 0.98, -2.81], "N122": [-1.16, 2.71, -0.7], "Si204": [-0.66, -2.46, 1.94], "H174": [0.68, -1.73, -2.74], "Si207": [1.13, 0.43, -3.18], "H172": [-1.59, 1.96, 2.38]}, "PBEsol's initial-state changes of the near atoms' lines, with no hole, eV": {"N169 1s": -2.52, "Si206 2p": -1.37, "Si183 2p": -1.17, "N131 1s": -0.77, "N121 1s": -0.69, "O230 1s": -0.52, "N125 1s": -0.74, "O231 1s": -0.83, "N150 1s": -0.65, "Si188 2p": -0.52, "N133 1s": -0.63, "O221 1s": -0.54, "N122 1s": -0.51, "Si204 2p": -0.57, "Si207 2p": -0.55}}], "agreement_of_the_functionals_on_the_changes": {"margin": 0.1, "all methods": {"on_each_atom's_sign": {"agree": 2, "disagree": 0}, "on_each_pair's_order": {"agree": 1, "disagree": 0}}, "r²SCAN against HSE06": {"on_each_atom's_sign": {"agree": 2, "disagree": 0}, "on_each_pair's_order": {"agree": 1, "disagree": 0}, "mean_difference": 0.03, "mean_absolute_difference_as_percent_of_the_mean_size": 1.2, "mean_absolute_difference_in_changes_between_atoms_as_percent_of_their_mean_size": 1.1}, "PBEsol against HSE06": {"on_each_atom's_sign": {"agree": 2, "disagree": 0}, "on_each_pair's_order": {"agree": 1, "disagree": 0}, "mean_difference": 0.185, "mean_absolute_difference_as_percent_of_the_mean_size": 7.6, "mean_absolute_difference_in_changes_between_atoms_as_percent_of_their_mean_size": 8.5}}, "median minutes for one hole on 32 CPUs, with each functional starting from the last one's orbitals": {"PBEsol": 3.2, "r²SCAN": 4.3, "HSE06": 18.9}, "run_times": ["single points of the ground state in VASP, in PBEsol, then r²SCAN, then HSE06, 2 runs (243 to 244 atoms): 1,264 to 2,031 s each on 32 vCPUs (AMD EPYC).", "single points with a core hole in VASP, in PBEsol, then r²SCAN, then HSE06, 11 runs (243 to 244 atoms): 1,027 to 2,539 s each on 32 vCPUs (AMD EPYC, Intel Xeon)."]}